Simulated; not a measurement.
{"material": "amorphous SiO₂/largely crystalline HfO₂ with an oxide layer of 75% P and 25% Al", "family": "dipole layers between amorphous silica and largely crystalline hafnia", "design": {"dopant": "P", "codopant": "Al", "share": 25}, "added_cations_1e14_per_cm2": {"Al": 1.81, "P": 5.44}, "method": "Learned potentials made this structure. NEP89 quenched the two films, and PET-MAD relaxed them, and then, with every mass set to 25 u, melted the middle of the stack at 5000 K, held it at 3200 K for 4.5 ps, cooled it to 1400 K in 9 ps and then to 100 K, and relaxed it. r²SCAN at 500 eV (PAW, Γ point, dipole correction) then relaxed it for up to 12 steps, towards 0.12 eV/Å. Atoms tagged 0 stayed where the potentials put them, and those tagged 2 moved as one body. The undoped stacks' and crystalline oxides' values were calculated beforehand in the DFT code, with the same PAW files. A threshold shift is the vacuum step of a blank, which is the same stack with a layer of HfO₂, less this stack's. In trials with P alone, no chain of bonds joined the silica to the hafnia in 3 of 16 cells. The shift of such a cell is that of two separate faces with the oxide between them, and not of a bonded gate stack.", "check_against_measurements": "This method missed its check: for six elements, differences between mean shifts were 0.32 V off, where 0.25 was allowed and predicting no change gives 0.44. That supports a large change's direction, and not its size. The other quantities are unchecked. Measured with Al alone, in other stacks: +40 mV for each 10¹⁴/cm² (Suarez-Segovia et al., IEEE Electron Device Letters), and +0.12 V for 0.56 nm of its oxide (Zheng et al., IEEE Transactions on Electron Devices, 2022). No measured shift was compared for P.", "limits": "There is no silicon channel, gate metal or fixed charge, and the layer was put at the interface by hand. The potentials have no explicit long-range electrostatics. PET-MAD's energies favour large dipoles more than r²SCAN's do, so it probably exaggerates differences between layers. The slab's free faces can set its gap. The melt's height is fixed by an assumed volume for each oxide, which the added thickness mostly repeats.", "note": "This is one small glass. Its step scatters from glass to glass by 0.6 to 1.2 V, depending on the layer, so only the mean of many is a prediction. A state's shares are as the DFT code divides it among the atoms, and another division would give other shares.", "zero_of_the_shifts": "The blank only adds HfO₂ to HfO₂, which should shift nothing, yet its vacuum step lies 0.26 ± 0.05 V from that of the stack with no layer, for an unknown cause. So the zero of these shifts is unsure by about that much, and those from the blank were mostly more negative than the measured ones.", "threshold_shift_of_all_cells_V": {"mean": -0.291, "standard_error": 0.093, "cells": 126, "mean_from_the_stack_with_no_layer": -0.027}, "r2SCAN": {"vacuum_step_hafnia_less_silica_eV": -1.473, "slab_gap_eV": 4.557, "highest_filled_state_shares": {"O": 0.96, "Si": 0.0, "Hf": 0.04, "P": 0.0, "Al": 0.0}, "lowest_empty_state_shares": {"O": 0.4, "Si": 0.0, "Hf": 0.6, "P": 0.0, "Al": 0.0}, "threshold_shift_V": -0.15, "largest_force_left_eV_per_angstrom": 1.013, "dopants": {"Al": {"effective_coordination_number": 3.96, "oxygen_bond_angstrom": 1.767, "share_of_its_oxygens_on_Si": 0.25, "share_of_its_oxygens_on_Hf": 0.12}, "P": {"effective_coordination_number": 3.92, "oxygen_bond_angstrom": 1.533, "share_of_its_oxygens_on_Si": 0.14, "share_of_its_oxygens_on_Hf": 0.55}}, "Si_O_Si_bridges": 45, "oxygens_on_one_Si": 6, "O_O_bonds": 0}, "structure_from_the_learned_potentials": {"cell_angstrom": [10.5, 10.5, 30.0], "elements": "O Si O Si O O O Si Si Si Si O O O O O O O Si O O O O O O O O Si Si O O O Si Si Si Si O O O O O Si O Si Si O O Si O O O Si Si Si O O Si O O O O O O O O O O Si Si O O Si O O O O Hf O Hf O Hf O O O O O O O Hf O O O O Hf O Hf Hf Hf Hf Hf O O O O O O O O Hf Hf O O O O O O O O Hf Hf O O Hf O Hf O O Hf O Hf O Hf O O Hf O Hf O Hf Hf O Hf O O O O P O Al O O O O O P O O O O P P P O P O O Al O O O", "tags": "11100011011101111000110011011101001011001111000111100000000100000100000112211211111112122112122122112222121111211122211212222222211211212212112211111111111111111111111111", "positions_angstrom": [[8.773, 6.236, 12.05], [2.475, 2.444, 13.909], [6.677, 2.518, 10.3], [8.991, 2.382, 6.528], [5.299, 9.043, 7.427], [9.316, 6.219, 5.442], [2.74, 2.822, 17.123], [9.517, 1.711, 11.449], [4.609, 7.704, 8.01], [1.446, 3.528, 11.378], [7.206, 5.98, 12.453], [0.544, 2.186, 11.142], [9.418, 9.768, 7.789], [1.643, 1.096, 13.525], [6.916, 5.524, 9.736], [1.734, 9.393, 9.6], [4.276, 5.203, 9.818], [3.86, 3.095, 8.315], [1.38, 1.75, 6.887], [6.755, 5.609, 5.434], [2.609, 3.253, 12.498], [4.903, 7.63, 9.591], [10.026, 8.776, 5.441], [5.055, 3.831, 6.176], [6.759, 1.771, 12.903], [8.74, 3.111, 11.726], [8.08, 2.36, 7.882], [5.497, 6.218, 10.175], [10.19, 5.888, 11.296], [0.837, 7.064, 11.131], [10.437, 7.407, 7.64], [9.312, 0.767, 12.734], [5.292, 5.45, 6.108], [2.692, 6.386, 6.459], [2.436, 0.395, 9.478], [8.342, 5.941, 9.068], [3.279, 7.805, 15.22], [9.684, 5.474, 9.811], [0.071, 2.704, 6.8], [8.96, 0.892, 5.823], [2.02, 4.035, 9.954], [2.172, 0.004, 12.492], [0.501, 4.696, 11.996], [0.828, 8.654, 10.77], [9.948, 10.167, 6.291], [8.339, 5.241, 7.627], [8.464, 3.611, 5.609], [7.535, 1.567, 9.224], [8.83, 1.069, 10.094], [1.038, 9.425, 12.154], [3.698, 1.98, 14.792], [4.161, 2.634, 6.793], [5.199, 0.071, 7.942], [8.218, 5.172, 6.008], [0.951, 0.298, 6.289], [2.693, 2.35, 6.121], [10.4, 7.28, 6.009], [2.547, 5.174, 7.552], [3.906, 0.121, 8.92], [9.874, 8.843, 10.151], [8.208, 7.57, 8.908], [5.4, 6.366, 7.475], [3.919, 6.022, 5.425], [6.625, 0.3, 8.65], [1.715, 1.569, 8.45], [2.709, 0.675, 11.099], [4.995, 1.237, 6.816], [9.597, 8.398, 8.639], [3.162, 4.442, 8.88], [3.12, 7.67, 7.353], [1.366, 6.71, 5.607], [7.128, 2.942, 11.859], [6.29, 5.338, 16.734], [1.802, 9.805, 24.571], [1.803, 6.307, 24.575], [6.751, 4.421, 12.492], [4.316, 4.59, 20.434], [1.8, 2.804, 24.572], [6.577, 9.879, 19.155], [10.421, 4.705, 19.307], [4.005, 0.871, 20.417], [2.858, 9.486, 20.07], [4.888, 2.713, 20.923], [5.401, 6.24, 20.832], [5.336, 9.724, 20.847], [4.207, 4.557, 22.562], [2.871, 7.117, 18.339], [9.456, 4.563, 22.56], [2.952, 8.056, 24.147], [2.938, 6.377, 20.829], [0.091, 9.807, 20.739], [9.46, 8.055, 22.562], [2.283, 1.47, 19.654], [2.949, 1.055, 24.144], [6.728, 1.058, 22.758], [1.477, 6.089, 19.54], [0.366, 9.805, 23.042], [5.617, 6.307, 23.046], [4.151, 7.9, 20.243], [9.236, 8.095, 20.478], [9.453, 1.062, 22.559], [1.482, 4.557, 22.757], [9.493, 9.809, 24.51], [9.491, 2.809, 24.511], [0.214, 6.574, 21.013], [9.495, 6.307, 24.517], [7.559, 0.68, 17.826], [2.537, 4.278, 19.489], [1.277, 10.238, 18.904], [8.876, 4.682, 20.539], [6.732, 4.558, 22.756], [7.558, 3.145, 17.303], [0.163, 2.752, 20.944], [0.887, 7.35, 16.408], [4.203, 1.056, 22.561], [7.054, 6.306, 24.574], [4.244, 9.808, 24.519], [2.633, 5.205, 16.261], [3.884, 1.124, 16.662], [8.198, 1.057, 24.143], [10.351, 1.283, 18.798], [4.244, 6.304, 24.515], [8.203, 8.056, 24.146], [1.487, 8.056, 22.756], [2.949, 4.554, 24.146], [7.05, 2.809, 24.573], [6.734, 8.055, 22.757], [5.613, 2.808, 23.045], [7.053, 9.805, 24.572], [9.192, 1.253, 20.498], [7.975, 10.13, 20.567], [5.615, 9.806, 23.046], [8.039, 2.857, 20.379], [8.01, 8.4, 18.832], [0.364, 2.807, 23.042], [8.151, 6.482, 20.816], [8.201, 4.557, 24.145], [1.478, 1.056, 22.755], [1.005, 2.972, 19.031], [0.366, 6.308, 23.046], [5.544, 8.119, 18.636], [7.106, 7.116, 17.6], [4.209, 8.062, 22.564], [4.24, 2.806, 24.514], [0.608, 3.897, 17.13], [10.377, 9.454, 17.411], [7.251, 1.667, 16.703], [8.984, 7.323, 16.759], [7.905, 0.754, 13.763], [5.26, 8.344, 13.825], [1.558, 3.409, 14.893], [2.418, 10.491, 17.324], [5.802, 1.764, 16.348], [0.043, 7.504, 18.773], [6.724, 8.242, 14.416], [5.935, 6.66, 11.689], [4.468, 9.978, 15.532], [7.673, 5.228, 18.653], [6.583, 8.137, 15.92], [1.895, 3.868, 16.339], [10.279, 7.951, 17.265], [3.994, 8.961, 14.547], [7.218, 6.882, 13.876], [6.667, 4.354, 17.848], [8.097, 1.395, 15.464], [4.927, 0.652, 18.641], [2.575, 6.945, 16.606], [7.482, 9.472, 13.974], [3.275, 9.566, 13.326], [5.472, 3.976, 18.689]]}, "structure_after_r2SCAN": {"cell_angstrom": [10.5, 10.5, 30.0], "elements": "O Si O Si O O O Si Si Si Si O O O O O O O Si O O O O O O O O Si Si O O O Si Si Si Si O O O O O Si O Si Si O O Si O O O Si Si Si O O Si O O O O O O O O O O Si Si O O Si O O O O Hf O Hf O Hf O O O O O O O Hf O O O O Hf O Hf Hf Hf Hf Hf O O O O O O O O Hf Hf O O O O O O O O Hf Hf O O Hf O Hf O O Hf O Hf O Hf O O Hf O Hf O Hf Hf O Hf O O O O P O Al O O O O O P O O O O P P P O P O O Al O O O", "tags": "11100011011101111000110011011101001011001111000111100000000100000100000112211211111112122112122122112222121111211122211212222222211211212212112211111111111111111111111111", "positions_angstrom": [[8.764, 6.288, 12.056], [2.582, 2.645, 13.665], [6.672, 2.54, 10.288], [8.991, 2.382, 6.528], [5.299, 9.043, 7.427], [9.316, 6.219, 5.442], [2.6, 3.066, 16.82], [9.53, 1.779, 11.386], [4.609, 7.704, 8.01], [1.405, 3.61, 11.251], [7.202, 6.037, 12.484], [0.541, 2.254, 11.047], [9.418, 9.768, 7.789], [1.807, 1.22, 13.481], [6.914, 5.528, 9.737], [1.741, 9.4, 9.604], [4.269, 5.18, 9.842], [3.86, 3.095, 8.315], [1.38, 1.75, 6.887], [6.755, 5.609, 5.434], [2.688, 3.344, 12.216], [4.888, 7.612, 9.591], [10.026, 8.776, 5.441], [5.055, 3.831, 6.176], [6.844, 1.81, 12.88], [8.75, 3.182, 11.637], [8.08, 2.36, 7.882], [5.491, 6.208, 10.183], [10.18, 5.947, 11.311], [0.822, 7.133, 11.192], [10.437, 7.407, 7.64], [9.425, 0.873, 12.697], [5.292, 5.45, 6.108], [2.692, 6.386, 6.459], [2.43, 0.404, 9.441], [8.342, 5.941, 9.068], [3.326, 7.927, 14.898], [9.694, 5.527, 9.82], [0.071, 2.704, 6.8], [8.96, 0.892, 5.823], [1.906, 4.13, 9.822], [2.188, 0.11, 12.398], [0.497, 4.74, 11.976], [0.817, 8.71, 10.789], [9.948, 10.167, 6.291], [8.339, 5.241, 7.627], [8.464, 3.611, 5.609], [7.522, 1.577, 9.22], [8.823, 1.086, 10.077], [1.006, 9.559, 12.135], [3.863, 2.392, 14.549], [4.161, 2.634, 6.793], [5.199, 0.071, 7.942], [8.218, 5.172, 6.008], [0.951, 0.298, 6.289], [2.693, 2.35, 6.121], [10.4, 7.28, 6.009], [2.547, 5.174, 7.552], [3.906, 0.121, 8.92], [9.87, 8.863, 10.144], [8.208, 7.57, 8.908], [5.4, 6.366, 7.475], [3.919, 6.022, 5.425], [6.625, 0.3, 8.65], [1.715, 1.569, 8.45], [2.683, 0.786, 11.014], [4.995, 1.237, 6.816], [9.597, 8.398, 8.639], [3.162, 4.442, 8.88], [3.12, 7.67, 7.353], [1.366, 6.71, 5.607], [7.148, 2.994, 11.839], [6.097, 5.88, 16.413], [1.518, 10.255, 24.092], [1.519, 6.758, 24.096], [6.787, 4.462, 12.518], [4.098, 4.985, 19.945], [1.516, 3.255, 24.093], [6.414, 10.336, 18.805], [10.249, 5.137, 18.783], [3.759, 1.282, 19.985], [2.654, 9.889, 19.6], [4.672, 3.146, 20.456], [5.171, 6.626, 20.364], [5.098, 10.171, 20.431], [3.923, 5.008, 22.083], [2.908, 7.407, 18.016], [9.173, 5.013, 22.082], [2.669, 8.506, 23.668], [2.651, 6.826, 20.483], [-0.108, 10.32, 20.307], [9.176, 8.505, 22.083], [2.06, 1.848, 19.219], [2.666, 1.506, 23.665], [6.444, 1.508, 22.279], [1.285, 6.525, 19.154], [0.083, 10.256, 22.563], [5.334, 6.757, 22.567], [3.934, 8.313, 19.797], [9.066, 8.739, 19.987], [9.17, 1.512, 22.08], [1.198, 5.008, 22.278], [9.209, 10.26, 24.031], [9.207, 3.26, 24.032], [-0.181, 6.922, 20.526], [9.211, 6.757, 24.038], [7.549, 1.406, 17.865], [2.317, 4.703, 19.072], [1.076, 10.585, 18.386], [8.72, 5.185, 20.001], [6.448, 5.009, 22.277], [7.228, 3.579, 16.561], [-0.063, 3.181, 20.443], [0.91, 7.508, 16.19], [3.919, 1.507, 22.082], [6.77, 6.757, 24.096], [3.96, 10.258, 24.04], [2.682, 5.423, 15.921], [3.851, 1.401, 16.343], [7.915, 1.508, 23.664], [10.191, 1.664, 18.3], [3.96, 6.755, 24.036], [7.919, 8.506, 23.667], [1.203, 8.507, 22.277], [2.666, 5.005, 23.667], [6.767, 3.259, 24.094], [6.45, 8.506, 22.278], [5.33, 3.258, 22.566], [6.769, 10.256, 24.093], [8.947, 1.72, 19.973], [7.775, 10.512, 20.285], [5.331, 10.256, 22.568], [7.875, 3.364, 19.992], [8.022, 9.187, 18.239], [0.08, 3.258, 22.564], [7.897, 7.099, 19.698], [7.917, 5.008, 23.666], [1.194, 1.507, 22.276], [0.833, 3.35, 18.55], [0.082, 6.758, 22.567], [5.531, 8.518, 18.409], [7.177, 7.417, 17.669], [3.925, 8.513, 22.086], [3.957, 3.257, 24.035], [0.526, 4.266, 16.657], [10.314, 9.775, 16.655], [7.255, 1.956, 16.437], [9.036, 7.458, 16.678], [8.026, 0.82, 13.719], [5.388, 8.571, 13.686], [1.596, 3.647, 14.531], [2.324, 10.812, 16.928], [5.875, 1.588, 15.962], [0.182, 8.29, 18.45], [6.813, 8.399, 14.372], [5.918, 6.66, 11.694], [4.332, 10.175, 15.3], [7.482, 5.332, 18.238], [6.639, 8.413, 15.858], [1.864, 4.139, 15.97], [10.282, 8.293, 16.861], [4.049, 9.113, 14.301], [7.233, 6.991, 13.871], [6.397, 4.708, 17.329], [8.268, 1.545, 15.382], [4.771, 1.075, 18.259], [2.621, 7.141, 16.291], [7.658, 9.548, 13.87], [3.381, 9.65, 13.026], [5.194, 4.256, 18.124]]}, "run_times": ["melt and quench of 2 cells with the learned potential PET-MAD, 64 runs (170 atoms): 2,314 to 6,516 s each on 4 vCPUs (AMD EPYC, Intel Xeon).", "r²SCAN relaxation, 128 runs (170 atoms): 113 to 1,440 s each on 16 vCPUs (AMD EPYC, Intel Xeon).", "HSE06 single point, 3 runs (170 atoms): 576 to 967 s each on 16 vCPUs (AMD EPYC, Intel Xeon)."]}